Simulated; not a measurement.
{"formula": "Sc2CoSi2", "space_group": "C2/m", "property": "surface energy and work function", "of": {"face": "(0 1 0)", "termination": "Sc2CoSi2, with Sc2CoSi2 at 1.98 Å beneath it as cut"}, "method": {"name": "r²SCAN on a slab", "program": "dft", "known_error": "In our r²SCAN tests on four faces of Fe and Ni, work functions were 0.25 to 1.0 eV too low, and Fe's mean surface energy matched measurement; other magnets' are untested."}, "notes": ["Those differ slightly, which adds to the error of any difference between the runs, and can by itself fail a check.", "The slab was started in the crystal's magnetic order, and no other was tried at the face.", "The surface stress is rough: in our test on one face of a metal, it went from 0.8 to 1.9 N/m with the mesh and the thickness.", "The moments are sizes, for each element's outermost atoms, however deep those lie. Each is within a sphere whose radius is about 0.4 of its atom's shortest bond, so a change in that bond at the face changes the value by that alone.", "The cut breaks 24.7 Sc–Si (2.72 to 2.88 Å), 9.9 Sc–Co (2.84 to 3.10 Å), 7.4 Sc–Sc (3.41 to 3.43 Å) and 4.9 Co–Si (2.26 Å) bonds per nm², for the two new faces together.", "The slab is bare and stoichiometric. A learned potential (PET-OMat) chose its cut and starting positions, from which r²SCAN relaxed it. A reconstruction may have been missed, and no other thickness was tried.", "The remaining notes are on the crystal's structure and ground state.", "r²SCAN puts the magnetic metals Cr, Fe and Co too low in energy beside many of their compounds, so one that has been made can seem unstable, most of all where that element is among its competing phases.", "r²SCAN can give a metal moments that are too large, or that the real one lacks, and can choose the wrong order."], "caution": "The crystal's structure or ground state is in some doubt; see the notes after the results.", "values": {"surface_energy_J_per_m2": 2.09, "work_function_eV": 4.03, "tensile_surface_stress_averaged_over_directions_N_per_m": 1.1, "outer_atoms_move_out_from_slab_middle_A": {"Sc": -0.08, "Co": -0.09, "Si": {"least": -0.05, "greatest": 0.13}}, "moment_within_spheres_of_topmost_atoms_μB": {"Co": 1.31}, "their_moment_within_spheres_in_the_crystal_μB": {"Co": 0.69}}, "structure": {"cell": {"a": 9.822, "b": 3.961, "c": 9.418, "beta": 118.83}, "sites": [["Sc", "4i", 0.0009, 0, 0.3284], ["Sc", "4i", 0.1852, 0, 0.103], ["Co", "4i", 0.2728, 0, 0.6256], ["Si", "4i", 0.3543, 0, 0.432], ["Si", "4i", 0.4915, 0, 0.1256]], "relaxed_in": "r²SCAN", "starting_structure": "a calculated one from the Materials Project", "slab": {"atoms": 120, "thickness_A": 11.9, "surface_cell": {"a": 9.82, "b": 16.52, "gamma": 92.6}}}, "ground_state": {"method": "r²SCAN", "program": "dft", "energy_above_hull_meV_per_atom": 2, "magnetic_order": "ferrimagnetic", "kind_of_order_is_decided_in_this_method": false}, "notes_on_the_results": {"notes": ["The remaining notes are on the crystal's structure and ground state.", "The magnetic order is undecided, since the lowest states are too close to rank with confidence.", "In its magnetic order, a distortion shifts atoms by up to 0.01 Å, which is averaged out in the structure that is given."]}, "run_times": {"this_property": ["The learned potential PET-OMat, first guess at the structure, which DFT may not use (20 atoms): 10 s on 4 vCPUs (AMD EPYC).", "The learned potential PET-OMat, screening and relaxations of candidate slabs, 5 runs: from 15 s (at most 96 atoms) to 3.7 min (at most 148 atoms, 4 faces) on 16 vCPUs (AMD EPYC), summing to 7.8 min.", "r²SCAN relaxation in a fixed cell, 2 runs (spin-polarised, cell with vacuum, 5 steps): 1.9 min (20 atoms, 100 k-points) and 7.5 min (60 atoms, 30 k-points) on 16 vCPUs.", "r²SCAN relaxation in a fixed cell (120 atoms, 12 k-points, spin-polarised, cell with vacuum, 7 steps): 8.3 min on 32 vCPUs (AMD EPYC).", "r²SCAN single point, 4 runs (spin-polarised): from 1.8 min (20 atoms, 784 k-points) to 4.1 min (60 atoms, 56 k-points, cell with vacuum) on 16 vCPUs (AMD EPYC), summing to 9.8 min.", "r²SCAN single point (120 atoms, 24 k-points, spin-polarised, cell with vacuum): 6.9 min on 32 vCPUs (AMD EPYC).", "r²SCAN single point (20 atoms, 792 k-points, spin-polarised): 13 min on 16 vCPUs (AMD EPYC).", "Together these used 19 vCPU-hours.", "These runs were for 3 cuts of its faces together."]}}